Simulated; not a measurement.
{"formula": "CaO", "space_group": "Fm-3m", "property": "relaxed structure and ground state", "method": {"name": "PBE0", "program": "dft", "in_general": "The crystal is relaxed with density functional theory in a plane-wave PAW code, using PBE0, a hybrid functional with a quarter of exact exchange, with spin. DFT starts from a learned potential's guess (PET-MAD or PET-OMat) where that lies near the starting structure, and from the starting structure too where the guess goes far. A few collinear magnetic orders are tried wherever a moment survives, and the relaxation keeps the starting symmetry unless such an order lowers it. All this is at 0 K, for perfectly ordered crystals, without zero-point energy, spin–orbit coupling, a Hubbard U or long-range dispersion forces. Here r²SCAN relaxes each crystal first and searches its magnetic orders. PBE0 then relaxes it again on a coarser k-mesh, and its energy is corrected to the usual mesh by the change that r²SCAN shows between the two. In HSE06, where we tested it, that leaves an error of about 2 meV per atom in an insulator, and up to 20 in a metal. Where both functionals give a crystal no moments and a gap of over 0.15 eV, and r²SCAN shows that the coarser mesh displaces its structure, that is corrected in the same way."}, "values": {"volume_Å3_per_atom": 13.8, "density_g_per_cm3": 3.37, "formation_energy_eV_per_atom": -3.025, "band_gap_eV": 6.05, "least_direct_gap_eV": 6.48, "magnetic_order": "none"}, "structure": {"cell": {"a": 4.798}, "sites": [["Ca", "4a", 0, 0, 0], ["O", "4b", 0.5, 0.5, 0.5]], "relaxed_in": "PBE0", "starting_structure": "a measured one from the Crystallography Open Database", "before_relaxation": {"space_group": "Fm-3m", "cell": {"a": 4.811}, "sites": [["Ca", "4a", 0, 0, 0], ["O", "4b", 0.5, 0.5, 0.5]]}}, "measured": ["Measured at 300 K: a = 4.811 Å (Fiquet et al., Physics and Chemistry of Minerals, 1999; COD 9006712). The relaxed volume is 0.8% smaller."], "notes_on_the_results": {"notes": ["Relaxed CaO: space group Fm-3m, 2 atoms in the primitive cell, 13.80 Å³ per atom, 3.37 g/cm³", "Neighbours: Ca has 6 O at 2.40 Å [CaO₆ octahedron]. O has 6 Ca at 2.40 Å. The shortest Ca–Ca distance is 3.39 Å.", "Formation energy: −3.025 eV per atom, from fcc Ca (space group Fm-3m) and O₂ molecules.", "Magnetism: no moments.", "r²SCAN had relaxed the crystal to 13.78 Å³ per atom.", "Band gap (PBE0): 6.05 eV, indirect, from Γ to X. The least direct gap is 6.48 eV, at X. On this structure r²SCAN's gap is 4.20 eV, and its least direct gap is 4.57 eV."]}, "run_times": {"this_calculation": ["r²SCAN single point, 4 runs (2 atoms): from 1 s (11×11×11 k-mesh) to 2 s (7×7×7 k-mesh, spin-polarised) on 4 vCPUs (Intel Xeon), summing to 5 s.", "r²SCAN relaxation (2 atoms, 7×7×7 k-mesh, 4 steps): 6 s on 4 vCPUs (Intel Xeon).", "PBE0 relaxation (2 atoms, 5×5×5 k-mesh, 3 steps): 4 s on 16 vCPUs (Intel Xeon).", "r²SCAN single point with band energies, 2 runs (2 atoms, 7×7×7 k-mesh): 1 s (bands at 5 k-points) and 3 s (bands at 73 k-points) on 4 vCPUs (Intel Xeon).", "PBE0 single point (2 atoms, 6×6×6 k-mesh): 5 s on 16 vCPUs (Intel Xeon).", "Together these used 3.4 vCPU-minutes."]}}